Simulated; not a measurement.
{"series": "Core levels of the products of the adsorption of ZnMe2 on bare silicides and aluminides", "what_changes": "the compound", "about": "These values are gathered from the members' own records, and the series may have further members that aren't given here. A pair of members is compared in the methods that have both. The methods disagree on it if two put it in opposite orders, each by more than any stated margin, and it's otherwise too close to tell if one is within that margin. Signs are counted likewise. A percentage is null where the mean size is within the margin. Agreement between methods doesn't show that they're right.", "quantities": [{"quantity": "Zn 2p3/2 binding energy from the Fermi level, in eV", "methods_and_checks": ["Plane-wave PAW DFT in VASP 6.6.1, as the difference of total energies with and without a core hole, corrected on a surface for the hole's periodic images. Each functional takes the same structure, which r²SCAN+rVV10 in our DFT code relaxed, mostly from a learned potential's proposal. Each element's binding energies are tied to one measured line, so the functionals' agreement on their size shows little, and it's their changes between members that test them. The runs have a frozen core, and on our test molecules r²SCAN's 2p shifts of Al, Si, P and S were on average 6 to 7% larger than all-electron PySCF's, by up to 0.6 eV, and some metals' were off by as large a share or more. A small shift whose initial- and final-state parts nearly cancel can be off by a larger one. A member with unlike atoms of an element gives the sort that its note names. Unless the quantity names an element, that atom can be of another element from one member to the next, as the one that binds comes first. Outside metals each face has its own zero, its vacuum level, so a change of binding energy between faces includes that of their potentials, and spectra wouldn't show it as it stands. Members can differ in their site and coverage, and their own records have the known errors."], "members": [{"member": "bare CoSi₂(111), ending in a Si–Co–Si trilayer", "note": "2p3/2 of Zn in CH3Zn, bonded to C, and to Co of the surface; its sort is unchecked against measurements", "r²SCAN": 1021.2, "RPBE": 1021.24, "PBEsol": 1021.26}, {"member": "bare NiSi(010), in the setting Pnma, whose b is the shortest axis", "note": "2p3/2 of Zn in CH3Zn, bonded to C, and to 2 Si and 2 Ni of the surface; its sort is unchecked against measurements", "r²SCAN": 1021.25, "RPBE": 1021.26, "PBEsol": 1021.29}, {"member": "bare NiAl(110)", "note": "2p3/2 of Zn in CH3Zn, bonded to C, and to 2 Ni and Al of the surface; its sort is unchecked against measurements", "r²SCAN": 1021.29, "RPBE": 1021.32, "PBEsol": 1021.32}, {"member": "bare RuAl(110)", "note": "2p3/2 of Zn in CH3Zn, bonded to C, and to 2 Ru of the surface; its sort is unchecked against measurements", "r²SCAN": 1020.84, "RPBE": 1020.89, "PBEsol": 1020.89}], "agreement": {"margin": 0.1, "all methods": {"on_each_member's_sign": {"agree": 4, "disagree": 0}, "on_each_pair's_order": {"agree": 3, "disagree": 0, "too_close_to_tell": 3}}, "RPBE against r²SCAN": {"on_each_member's_sign": {"agree": 4, "disagree": 0}, "on_each_pair's_order": {"agree": 3, "disagree": 0, "too_close_to_tell": 3}, "mean_difference": 0.0325, "mean_absolute_difference_as_percent_of_the_mean_size": 0.0, "mean_absolute_difference_in_changes_between_members_as_percent_of_their_mean_size": 9.3}, "PBEsol against r²SCAN": {"on_each_member's_sign": {"agree": 4, "disagree": 0}, "on_each_pair's_order": {"agree": 3, "disagree": 0, "too_close_to_tell": 3}, "mean_difference": 0.045, "mean_absolute_difference_as_percent_of_the_mean_size": 0.0, "mean_absolute_difference_in_changes_between_members_as_percent_of_their_mean_size": 7.1}}}, {"quantity": "shift from free ZnMe2's Zn bonded to 2 C, in eV", "methods_and_checks": ["Plane-wave PAW DFT in VASP 6.6.1, as the difference of total energies with and without a core hole, corrected on a surface for the hole's periodic images. Each functional takes the same structure, which r²SCAN+rVV10 in our DFT code relaxed, mostly from a learned potential's proposal. Each element's binding energies are tied to one measured line, so the functionals' agreement on their size shows little, and it's their changes between members that test them. The runs have a frozen core, and on our test molecules r²SCAN's 2p shifts of Al, Si, P and S were on average 6 to 7% larger than all-electron PySCF's, by up to 0.6 eV, and some metals' were off by as large a share or more. A small shift whose initial- and final-state parts nearly cancel can be off by a larger one. A member with unlike atoms of an element gives the sort that its note names. Unless the quantity names an element, that atom can be of another element from one member to the next, as the one that binds comes first. Outside metals each face has its own zero, its vacuum level, so a change of binding energy between faces includes that of their potentials, and spectra wouldn't show it as it stands. Members can differ in their site and coverage, and their own records have the known errors."], "members": [{"member": "bare CoSi₂(111), ending in a Si–Co–Si trilayer", "note": "2p3/2 of Zn in CH3Zn, bonded to C, and to Co of the surface; counted from free ZnMe2's Zn bonded to 2 C; its sort is unchecked against measurements", "r²SCAN": -2.19, "RPBE": -2.27, "PBEsol": -2.2}, {"member": "bare NiSi(010), in the setting Pnma, whose b is the shortest axis", "note": "2p3/2 of Zn in CH3Zn, bonded to C, and to 2 Si and 2 Ni of the surface; counted from free ZnMe2's Zn bonded to 2 C; its sort is unchecked against measurements", "r²SCAN": -2.72, "RPBE": -2.76, "PBEsol": -2.64}, {"member": "bare NiAl(110)", "note": "2p3/2 of Zn in CH3Zn, bonded to C, and to 2 Ni and Al of the surface; counted from free ZnMe2's Zn bonded to 2 C; its sort is unchecked against measurements", "r²SCAN": -2.57, "RPBE": -2.63, "PBEsol": -2.52}, {"member": "bare RuAl(110)", "note": "2p3/2 of Zn in CH3Zn, bonded to C, and to 2 Ru of the surface; counted from free ZnMe2's Zn bonded to 2 C; its sort is unchecked against measurements", "r²SCAN": -3.1, "RPBE": -3.09, "PBEsol": -2.97}], "agreement": {"margin": 0.1, "all methods": {"on_each_member's_sign": {"agree": 4, "disagree": 0}, "on_each_pair's_order": {"agree": 6, "disagree": 0}}, "RPBE against r²SCAN": {"on_each_member's_sign": {"agree": 4, "disagree": 0}, "on_each_pair's_order": {"agree": 6, "disagree": 0}, "mean_difference": -0.0425, "mean_absolute_difference_as_percent_of_the_mean_size": 1.8, "mean_absolute_difference_in_changes_between_members_as_percent_of_their_mean_size": 10.1}, "PBEsol against r²SCAN": {"on_each_member's_sign": {"agree": 4, "disagree": 0}, "on_each_pair's_order": {"agree": 6, "disagree": 0}, "mean_difference": 0.0625, "mean_absolute_difference_as_percent_of_the_mean_size": 2.6, "mean_absolute_difference_in_changes_between_members_as_percent_of_their_mean_size": 15.6}}}, {"quantity": "C 1s binding energy from the Fermi level, in eV", "methods_and_checks": ["Plane-wave PAW DFT in VASP 6.6.1, as the difference of total energies with and without a core hole, corrected on a surface for the hole's periodic images. Each functional takes the same structure, which r²SCAN+rVV10 in our DFT code relaxed, mostly from a learned potential's proposal. Each element's binding energies are tied to one measured line, so the functionals' agreement on their size shows little, and it's their changes between members that test them. The runs have a frozen core, and on our test molecules r²SCAN's 2p shifts of Al, Si, P and S were on average 6 to 7% larger than all-electron PySCF's, by up to 0.6 eV, and some metals' were off by as large a share or more. A small shift whose initial- and final-state parts nearly cancel can be off by a larger one. A member with unlike atoms of an element gives the sort that its note names. Unless the quantity names an element, that atom can be of another element from one member to the next, as the one that binds comes first. Outside metals each face has its own zero, its vacuum level, so a change of binding energy between faces includes that of their potentials, and spectra wouldn't show it as it stands. Members can differ in their site and coverage, and their own records have the known errors."], "members": [{"member": "bare CoSi₂(111), ending in a Si–Co–Si trilayer", "note": "1s of C in CH3, bonded to 3 H, and to Si of the surface; its sort is unchecked against measurements", "r²SCAN": 283.16, "RPBE": 283.27, "PBEsol": 283.29}, {"member": "bare NiSi(010), in the setting Pnma, whose b is the shortest axis", "note": "1s of C in CH3, bonded to 3 H, and to Si of the surface; its sort is unchecked against measurements", "r²SCAN": 283.5, "RPBE": 283.56, "PBEsol": 283.57}, {"member": "bare NiAl(110)", "note": "1s of C in CH3, bonded to 3 H, and to Al and 2 Ni of the surface; its sort is unchecked against measurements", "r²SCAN": 284.03, "RPBE": 284.09, "PBEsol": 284.16}, {"member": "bare RuAl(110)", "note": "1s of C in CH3, bonded to 3 H, and to 2 Ru and Al of the surface; its sort is unchecked against measurements", "r²SCAN": 284.05, "RPBE": 284.1, "PBEsol": 284.16}], "agreement": {"margin": 0.1, "all methods": {"on_each_member's_sign": {"agree": 4, "disagree": 0}, "on_each_pair's_order": {"agree": 5, "disagree": 0, "too_close_to_tell": 1}}, "RPBE against r²SCAN": {"on_each_member's_sign": {"agree": 4, "disagree": 0}, "on_each_pair's_order": {"agree": 5, "disagree": 0, "too_close_to_tell": 1}, "mean_difference": 0.07, "mean_absolute_difference_as_percent_of_the_mean_size": 0.0, "mean_absolute_difference_in_changes_between_members_as_percent_of_their_mean_size": 5.6}, "PBEsol against r²SCAN": {"on_each_member's_sign": {"agree": 4, "disagree": 0}, "on_each_pair's_order": {"agree": 5, "disagree": 0, "too_close_to_tell": 1}, "mean_difference": 0.11, "mean_absolute_difference_as_percent_of_the_mean_size": 0.0, "mean_absolute_difference_in_changes_between_members_as_percent_of_their_mean_size": 6.3}}}, {"quantity": "shift from free ZnMe2's C bonded to 3 H and Zn, in eV", "methods_and_checks": ["Plane-wave PAW DFT in VASP 6.6.1, as the difference of total energies with and without a core hole, corrected on a surface for the hole's periodic images. Each functional takes the same structure, which r²SCAN+rVV10 in our DFT code relaxed, mostly from a learned potential's proposal. Each element's binding energies are tied to one measured line, so the functionals' agreement on their size shows little, and it's their changes between members that test them. The runs have a frozen core, and on our test molecules r²SCAN's 2p shifts of Al, Si, P and S were on average 6 to 7% larger than all-electron PySCF's, by up to 0.6 eV, and some metals' were off by as large a share or more. A small shift whose initial- and final-state parts nearly cancel can be off by a larger one. A member with unlike atoms of an element gives the sort that its note names. Unless the quantity names an element, that atom can be of another element from one member to the next, as the one that binds comes first. Outside metals each face has its own zero, its vacuum level, so a change of binding energy between faces includes that of their potentials, and spectra wouldn't show it as it stands. Members can differ in their site and coverage, and their own records have the known errors."], "members": [{"member": "bare CoSi₂(111), ending in a Si–Co–Si trilayer", "note": "1s of C in CH3, bonded to 3 H, and to Si of the surface; counted from free ZnMe2's C bonded to 3 H and Zn; its sort is unchecked against measurements", "r²SCAN": -1.11, "RPBE": -1.22, "PBEsol": -1.2}, {"member": "bare NiSi(010), in the setting Pnma, whose b is the shortest axis", "note": "1s of C in CH3, bonded to 3 H, and to Si of the surface; counted from free ZnMe2's C bonded to 3 H and Zn; its sort is unchecked against measurements", "r²SCAN": -1.34, "RPBE": -1.45, "PBEsol": -1.38}, {"member": "bare NiAl(110)", "note": "1s of C in CH3, bonded to 3 H, and to Al and 2 Ni of the surface; counted from free ZnMe2's C bonded to 3 H and Zn; its sort is unchecked against measurements", "r²SCAN": -0.7, "RPBE": -0.84, "PBEsol": -0.72}, {"member": "bare RuAl(110)", "note": "1s of C in CH3, bonded to 3 H, and to 2 Ru and Al of the surface; counted from free ZnMe2's C bonded to 3 H and Zn; its sort is unchecked against measurements", "r²SCAN": -0.77, "RPBE": -0.87, "PBEsol": -0.74}], "agreement": {"margin": 0.1, "all methods": {"on_each_member's_sign": {"agree": 4, "disagree": 0}, "on_each_pair's_order": {"agree": 5, "disagree": 0, "too_close_to_tell": 1}}, "RPBE against r²SCAN": {"on_each_member's_sign": {"agree": 4, "disagree": 0}, "on_each_pair's_order": {"agree": 5, "disagree": 0, "too_close_to_tell": 1}, "mean_difference": -0.115, "mean_absolute_difference_as_percent_of_the_mean_size": 11.7, "mean_absolute_difference_in_changes_between_members_as_percent_of_their_mean_size": 5.3}, "PBEsol against r²SCAN": {"on_each_member's_sign": {"agree": 4, "disagree": 0}, "on_each_pair's_order": {"agree": 5, "disagree": 0, "too_close_to_tell": 1}, "mean_difference": -0.03, "mean_absolute_difference_as_percent_of_the_mean_size": 4.6, "mean_absolute_difference_in_changes_between_members_as_percent_of_their_mean_size": 16.8}}}, {"quantity": "shift from the substrate's own line, of a surface atom that the species has changed, in eV", "methods_and_checks": ["Plane-wave PAW DFT in VASP 6.6.1, as the difference of total energies with and without a core hole, corrected on a surface for the hole's periodic images. Each functional takes the same structure, which r²SCAN+rVV10 in our DFT code relaxed, mostly from a learned potential's proposal. Each element's binding energies are tied to one measured line, so the functionals' agreement on their size shows little, and it's their changes between members that test them. The runs have a frozen core, and on our test molecules r²SCAN's 2p shifts of Al, Si, P and S were on average 6 to 7% larger than all-electron PySCF's, by up to 0.6 eV, and some metals' were off by as large a share or more. A small shift whose initial- and final-state parts nearly cancel can be off by a larger one. A member with unlike atoms of an element gives the sort that its note names. Unless the quantity names an element, that atom can be of another element from one member to the next, as the one that binds comes first. Outside metals each face has its own zero, its vacuum level, so a change of binding energy between faces includes that of their potentials, and spectra wouldn't show it as it stands. Members can differ in their site and coverage, and their own records have the known errors."], "members": [{"member": "bare CoSi₂(111), ending in a Si–Co–Si trilayer", "note": "2p3/2 of surface Co bonded to 7 Si, and to Zn of the species; its sort is unchecked against measurements", "r²SCAN": -0.14, "RPBE": -0.15, "PBEsol": -0.13}, {"member": "bare NiSi(010), in the setting Pnma, whose b is the shortest axis", "note": "2p3/2 of surface Ni bonded to 4 Si, and to C and Zn of the species; its sort is unchecked against measurements", "r²SCAN": -0.79, "RPBE": -0.76, "PBEsol": -0.74}, {"member": "bare NiAl(110)", "note": "2p3/2 of surface Ni bonded to 6 Al and 4 Ni, and to C of the species; its sort is unchecked against measurements", "r²SCAN": -0.29, "RPBE": -0.29, "PBEsol": -0.27}, {"member": "bare RuAl(110)", "note": "3d5/2 of surface Ru bonded to 6 Al and 4 Ru, and to C of the species; its sort is unchecked against measurements", "r²SCAN": 0.1, "RPBE": 0.09, "PBEsol": 0.1}], "agreement": {"margin": 0.1, "all methods": {"on_each_member's_sign": {"agree": 3, "disagree": 0, "too_close_to_tell": 1}, "on_each_pair's_order": {"agree": 6, "disagree": 0}}, "RPBE against r²SCAN": {"on_each_member's_sign": {"agree": 3, "disagree": 0, "too_close_to_tell": 1}, "on_each_pair's_order": {"agree": 6, "disagree": 0}, "mean_difference": 0.0025, "mean_absolute_difference_as_percent_of_the_mean_size": 3.8, "mean_absolute_difference_in_changes_between_members_as_percent_of_their_mean_size": 4.6}, "PBEsol against r²SCAN": {"on_each_member's_sign": {"agree": 3, "disagree": 0, "too_close_to_tell": 1}, "on_each_pair's_order": {"agree": 6, "disagree": 0}, "mean_difference": 0.02, "mean_absolute_difference_as_percent_of_the_mean_size": 6.1, "mean_absolute_difference_in_changes_between_members_as_percent_of_their_mean_size": 5.7}}}]}